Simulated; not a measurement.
{"formula": "GeO2", "space_group": "P1", "property": "effective masses", "method": {"name": "r²SCAN without spin–orbit coupling or phonons, as the bare bands' conductivity masses, averaged over each edge's carriers at 300 K", "program": "The DFT code and BoltzTraP2 26.3.1", "known_error": "We have no test on bands as narrow as its holes', whose masses depend strongly on the functional, and whose real carriers often hop as small polarons, while in our tests the electrons' masses of 12 semiconductors were 8% off HSE06's."}, "notes": ["A carrier's mass is the harmonic mean over directions.", "The distance to the next band is the least at one k-point, among the states within 0.1 eV of the edge.", "Values are capped at 50 mₑ. A heavier mass is only rough, and the interpolation's noise can make it far too light.", "The remaining notes are on the crystal's structure and ground state.", "The gap in r²SCAN is typically 20 to 30% too narrow, by our tests."], "caution": "The crystal's structure or ground state is in some doubt; see the notes after the results.", "structure": {"cell": {"a": 5.34, "b": 5.547, "c": 7.365, "alpha": 71.56, "beta": 73.22, "gamma": 84.91}, "sites": [["Ge", "1a", 0, 0, 0], ["Ge", "1a", 0.0706, 0.9195, 0.4521], ["Ge", "1a", 0.4875, -0.0197, 0.6488], ["Ge", "1a", 0.7996, 0.558, 0.8516], ["O", "1a", 0.036, 0.6117, 0.6213], ["O", "1a", 0.0895, 0.9037, 0.2198], ["O", "1a", 0.2777, 0.1312, 0.8077], ["O", "1a", 0.3721, 0.0295, 0.4407], ["O", "1a", 0.5019, 0.6622, 0.7961], ["O", "1a", 0.7657, 0.2407, 0.9926], ["O", "1a", 0.8086, 0.1023, 0.551], ["O", "1a", 0.8689, 0.7275, -0.0047]], "relaxed_in": "r²SCAN", "starting_structure": "a calculated one from the Open Quantum Materials Database"}, "values": {"electron_mass_mₑ": 0.48, "electron_masses_by_direction_mₑ": {"at 7° from [101]": 0.42, "at 16° from [1−10]": 0.49, "at 15° from [11−1]": 0.55}, "electron_density_of_states_mass_mₑ": 0.48, "effective_density_of_conduction_states_at_300_K_per_cm3": 8.3e+18, "conduction_bottom_at": "Γ", "distance_to_the_next_conduction_band_eV": 2.74, "hole_mass_mₑ": 9.1, "hole_masses_by_direction_mₑ": {"at 5° from [1−10]": 4.6, "at 7° from the normal to the ab plane": 10, "at 9° from [110]": "over 50"}, "hole_density_of_states_mass_mₑ": 10, "effective_density_of_valence_states_at_300_K_per_cm3": 8.5e+20, "valence_top_at": "Γ", "distance_to_the_next_valence_band_eV": 0.02}, "ground_state": {"method": "r²SCAN", "program": "dft", "energy_above_hull_meV_per_atom": 132, "magnetic_order": "none"}, "notes_on_the_results": {"notes": ["Holes, whose edge lies at Γ: 4.60 mₑ at 5° from [1−10], 10.3 at 7° from the normal to the ab plane and 62 at 9° from [110], with a harmonic mean of 9.06. Their density-of-states mass, with all bands and valleys, is 10.5 mₑ. At the edge's own wavevector, the next band lies 0.18 eV lower. Among the states within 0.1 eV of the edge, that vertical distance falls to about 0.02 eV.", "The remaining notes are on the crystal's structure and ground state.", "The crystal's relaxation moved far from the starting structure.", "The crystal lies 132 meV per atom above another structure of this formula, one from the Materials Project in space group P4_2/mnm."]}, "run_times": {"this_property": ["r²SCAN single point with band energies, 5 runs (12 atoms, 48 k-points): from 17 s (bands at 262 k-points) to 35 s (bands at 320 k-points) on 16 vCPUs (Intel Xeon), summing to 2.1 min.", "BoltzTraP2, band interpolation and Boltzmann transport (12 atoms, 5 bands, 676 irreducible k-points): 16 s on 4 vCPUs (AMD EPYC).", "Together these used 34 vCPU-minutes."]}}